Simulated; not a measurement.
{"material": "LaAl₀.₇₅Lu₀.₂₅O₃/KNbO₃ on SrTiO₃(001)", "family": "junctions of perovskite oxides", "design": {"substrate": "SrTiO3", "face": "001", "first": "LaAl0.75Lu0.25O3", "second": "KNbO3"}, "junction": "LaAl₀.₇₅Lu₀.₂₅O₃/KNbO₃ on SrTiO₃(001)", "structure": "perovskite", "substrate": "SrTiO₃", "face": "(001)", "method": {"program": "dft", "version": "0.2.0 for most permittivities and relaxations of superlattices for the spin–orbit shift of a valence edge with Lu 4f", "settings": "PAW at 520 eV. Each layer is relaxed in r²SCAN as a strained bulk crystal. Its band edges are those of a dielectric-dependent hybrid, which is PBE0 with its share of exact exchange set once to the inverse of the layer's electronic permittivity in r²SCAN. r²SCAN adds the shifts from a finer k-mesh and from spin–orbit coupling. The potentials at the atoms of an r²SCAN superlattice line up the two layers, whose middles are held while the interfaces relax, and the barriers are the mean of its two interfaces'. Its mesh is 2×2×2 wherever r²SCAN's shifts on that are within 0.02 eV of those on the hybrids' usual mesh."}, "check_against_measurements": {"summary": "The barrier for holes was compared with five measured junctions (Schafranek et al., 2011; Treske et al., 2015; Baniecki et al., 2017; Kim et al., 2019; Hoffmann et al., 2026), which are too few for a verdict. Two of the five are photoemission values that their authors think 0.3 and 0.4 eV too small, and two more junctions were left out since laboratories disagree. Its mean error was 0.58 eV in a value, more than the measured values' mean size of 0.34 eV, and 0.43 eV in a change between two junctions, which beats predicting no change (0.73 eV) only through one of the five. Two barriers calculated as 1.1 eV were measured as 0.16 and 0.30 eV, and one calculated as −0.54 eV as 0.15 eV. HSE06, which hadn't been chosen beforehand, did better on the same five, with 0.37 eV in a value and 0.16 eV in a change. The barrier for electrons did worse than predicting no change, with a mean error of 1.2 eV on six junctions, whose values were derived from valence offsets and gaps, or from tunnelling fits that their authors call underestimates (Kim et al., 2017 and 2019; Cho et al., 2021). Alloys and the gaps are unchecked.", "properties": {"barrier for holes": {"bar": "missed, with too few cases, an error in a change of 0.43 eV, against a bar of 0.35 and 0.73 for predicting no change, and an error in a value of 0.58 eV, against a bar of 0.17", "least_change_taken_as_resolved": "0.75 eV"}}, "failed": {"barrier for electrons": "an error in a change of 0.83 eV, against a bar of 0.13 and 0.27 for predicting no change"}}, "warnings": "An alloy is one small ordered cell, the interfaces are undoped, and the atoms don't vibrate. Whether a layer could be grown, or would relax its strain, separate or take another structure, is untested. Each bulk layer keeps a centre of inversion, so a ferroelectric is calculated unpolarised. The superlattice's free planes can polarise. In five junctions with a titanate, barring their moves in the plane changed the r²SCAN line-up by up to 0.05 eV. Relaxed in the DFT code's r²SCAN, eleven alloys' lattice constants lay from 0.1% below to 0.8% above the interpolated ones, so an alloy's strains can be out by that much. Two B cations in equal amounts are in rock-salt order, whose gap may be far from a random alloy's. The layers share an AO plane at one interface and a BO₂ plane at the other, and the barriers are the mean of the two. Those planes leave no charge even where the cations' valences differ, so any electron gas is left out.", "definitions": "The barrier for electrons is the second layer's conduction edge less the first's, and that for holes is the first's valence edge less the second's. Of the four methods, the last is the result. The substrate only sets the lattice in the plane. Strain is positive under tension, against a lattice that in an alloy is interpolated linearly between calculated ones.", "barriers_from_the_first_layer_into_the_second_eV": {"r²SCAN": {"electrons": -3.038, "holes": 0.57}, "HSE06": {"electrons": -3.177, "holes": 0.351}, "dielectric-dependent hybrid": {"electrons": -3.297, "holes": 0.08}, "that hybrid with spin–orbit coupling": {"electrons": -3.339, "holes": 0.097}}, "calculated_alignment": "between straddling and staggered, as one barrier is under 0.1 eV", "layers": [{"material": "LaAl₀.₇₅Lu₀.₂₅O₃", "is_an_ordered_model_of_an_alloy": true, "strains_along_the_cell_vectors_in_the_plane_percent": [0.42, 0.42], "principal_strains_in_the_plane_percent": [0.42, 0.42], "strain_along_the_growth_percent": 0.38, "mean_bonds_A": {"Al–O": 1.933, "Lu–O": 2.14}, "warning": "The check against measurements took every spin–orbit shift from r²SCAN, so it doesn't test this layer's valence edge's, which is the hybrid's own.", "spin_orbit_shift_of_the_valence_edge": {"method": "the dielectric-dependent hybrid, in the DFT code's", "k_mesh": [4, 4, 2], "eV": 0.023}, "mean_B_O_B_angles_degrees": {"in the plane": 159.6, "across the plane": 161.3}, "electronic_permittivity_r2scan": 4.42, "share_of_exact_exchange": 0.226, "orbitals_of_the_edges_r2scan": {"valence": {"O 2p": 0.766, "Lu 4f": 0.214, "La 5p": 0.006, "La 5d": 0.005, "La 4f": 0.005}, "conduction": {"O 2s": 0.035, "O 2p": 0.051, "Lu 5d": 0.006, "La 5d": 0.599, "La 4f": 0.308}}, "gap_eV": {"r²SCAN": 4.47, "HSE06": 5.721, "dielectric-dependent hybrid": 6.245, "that hybrid with spin–orbit coupling": 6.226}, "structure_before_relaxing_A": {"symbols": ["O", "O", "O", "O", "O", "O", "O", "O", "O", "O", "O", "O", "Al", "Al", "Al", "Lu", "La", "La", "La", "La"], "cell": [[5.524, 0.0, 0.0], [0.0, 5.524, 0.0], [0.0, 0.0, 7.75955]], "positions": [[1.2429, 1.5191, -0.194003], [4.0049, 1.2429, 0.194003], [1.5191, 4.2811, -0.194003], [4.2811, 4.0049, 0.194003], [0.276179, 0.0, 1.939888], [2.485821, 2.762, 1.939888], [1.2429, 1.5191, 4.073779], [4.0049, 1.2429, 3.685772], [1.5191, 4.2811, 4.073779], [4.2811, 4.0049, 3.685772], [-0.276179, 0.0, 5.819663], [3.038179, 2.762, 5.819663], [0.0, 0.0, 0.0], [2.762, 2.762, 0.0], [0.0, 0.0, 3.879775], [2.762, 2.762, 3.879775], [2.762, 0.0, 1.939888], [0.0, 2.762, 1.939888], [2.762, 0.0, 5.819663], [0.0, 2.762, 5.819663]]}, "structure_after_relaxing_A": {"symbols": ["O", "O", "O", "O", "O", "O", "O", "O", "O", "O", "O", "O", "Al", "Al", "Al", "Lu", "La", "La", "La", "La"], "cell": [[5.524, 0.0, 0.0], [0.0, 5.524, 0.0], [0.004314, 0.064222, 7.808381]], "positions": [[1.409347, 1.407086, 7.563075], [4.180706, 1.403331, 0.199672], [1.347608, 4.184891, 7.608709], [4.118967, 4.181136, 0.245307], [0.325865, 0.0808, 1.900602], [2.453099, 2.75412, 1.798227], [0.984076, 1.617475, 4.13198], [3.952889, 1.02208, 3.680726], [1.575425, 4.566142, 4.127655], [4.544238, 3.970747, 3.676401], [5.202449, -0.016578, 5.907779], [3.075215, 2.834102, 6.010154], [0.0, -0.0, 0.0], [2.762, 2.762, 0.0], [0.002157, 0.032111, 3.904191], [2.764157, 2.794111, 3.904191], [2.760512, -0.021062, 1.867228], [0.000556, 2.702203, 1.872218], [2.767802, 0.085284, 5.941153], [0.003757, 2.886019, 5.936163]]}}, {"material": "KNbO₃", "is_an_ordered_model_of_an_alloy": false, "strains_along_the_cell_vectors_in_the_plane_percent": [-2.26, -2.26], "principal_strains_in_the_plane_percent": [-2.26, -2.26], "strain_along_the_growth_percent": 0.91, "mean_bonds_A": {"Nb–O": 1.974}, "mean_B_O_B_angles_degrees": {"in the plane": 179.7, "across the plane": 179.9}, "electronic_permittivity_r2scan": 5.63, "share_of_exact_exchange": 0.178, "orbitals_of_the_edges_r2scan": {"valence": {"O 2p": 0.999}, "conduction": {"Nb 4d": 1.0}}, "gap_eV": {"r²SCAN": 2.002, "HSE06": 2.894, "dielectric-dependent hybrid": 3.028, "that hybrid with spin–orbit coupling": 2.983}, "structure_before_relaxing_A": {"symbols": ["O", "O", "O", "O", "O", "O", "O", "O", "O", "O", "O", "O", "Nb", "Nb", "Nb", "Nb", "K", "K", "K", "K"], "cell": [[5.524, 0.0, 0.0], [0.0, 5.524, 0.0], [0.0, 0.0, 8.102603]], "positions": [[1.2429, 1.5191, -0.202594], [4.0049, 1.2429, 0.202594], [1.5191, 4.2811, -0.202594], [4.2811, 4.0049, 0.202594], [0.276161, 0.0, 2.025651], [2.485839, 2.762, 2.025651], [1.2429, 1.5191, 4.253895], [4.0049, 1.2429, 3.848708], [1.5191, 4.2811, 4.253895], [4.2811, 4.0049, 3.848708], [-0.276161, 0.0, 6.076952], [3.038161, 2.762, 6.076952], [0.0, 0.0, 0.0], [2.762, 2.762, 0.0], [0.0, 0.0, 4.051302], [2.762, 2.762, 4.051302], [2.762, 0.0, 2.025651], [0.0, 2.762, 2.025651], [2.762, 0.0, 6.076952], [0.0, 2.762, 6.076952]]}, "structure_after_relaxing_A": {"symbols": ["O", "O", "O", "O", "O", "O", "O", "O", "O", "O", "O", "O", "Nb", "Nb", "Nb", "Nb", "K", "K", "K", "K"], "cell": [[5.524, 0.0, 0.0], [0.0, 5.524, 0.0], [0.0, 0.0, 8.064634]], "positions": [[1.378053, 1.383935, 8.0637], [4.140053, 1.378065, 0.000934], [1.383947, 4.145935, 8.0637], [4.145947, 4.140065, 0.000934], [0.001094, 0.00026, 2.016159], [2.760906, 2.76226, 2.016159], [1.378053, 1.383935, 4.033251], [4.140053, 1.378065, 4.031383], [1.383947, 4.145935, 4.033251], [4.145947, 4.140065, 4.031383], [5.522906, -0.00026, 6.048476], [2.763094, 2.76174, 6.048476], [0.0, -0.0, 0.0], [2.762, 2.762, 0.0], [0.0, -0.0, 4.032317], [2.762, 2.762, 4.032317], [2.762119, 2.6e-05, 2.016159], [-0.000119, 2.762026, 2.016159], [2.761881, -2.6e-05, 6.048476], [0.000119, 2.761974, 6.048476]]}}], "superlattice": {"thicknesses_A": {"KNbO₃": 22.2, "LaAl₀.₇₅Lu₀.₂₅O₃": 25.4}, "atoms_held": [1, 3, 6, 8, 11, 14, 17, 20, 23, 26, 29, 31, 34, 36, 39, 42, 45, 48, 51, 53, 56, 59, 63, 66, 70, 73, 76, 79, 82, 85, 89, 92, 95, 98, 102, 105, 108, 111, 115, 118], "structure_before_relaxing_A": {"symbols": ["O", "O", "O", "O", "O", "O", "O", "O", "O", "O", "O", "O", "O", "O", "O", "O", "O", "O", "O", "O", "O", "O", "O", "O", "O", "O", "O", "O", "O", "O", "O", "O", "O", "Nb", "Nb", "Nb", "Nb", "Nb", "Nb", "Nb", "Nb", "Nb", "Nb", "Nb", "K", "K", "K", "K", "K", "K", "K", "K", "K", "K", "K", "O", "O", "O", "O", "O", "O", "O", "O", "O", "O", "O", "O", "O", "O", "O", "O", "O", "O", "O", "O", "O", "O", "O", "O", "O", "O", "O", "O", "O", "O", "O", "O", "O", "O", "O", "O", "O", "O", "O", "Al", "Al", "Al", "Al", "Al", "Al", "Al", "Al", "Al", "Al", "Lu", "Lu", "Lu", "La", "La", "La", "La", "La", "La", "La", "La", "La", "La", "La", "La", "La"], "cell": [[5.524, 0.0, 0.0], [0.0, 5.524, 0.0], [0.01402, 0.208722, 47.554982]], "positions": [[1.392074, 1.592657, 47.554048], [1.378053, 1.383935, 8.0637], [1.378053, 1.383935, 16.128334], [4.140053, 1.378065, 8.065568], [4.140053, 1.378065, 16.130202], [1.397968, 4.354656, 47.554048], [1.383947, 4.145935, 8.0637], [1.383947, 4.145935, 16.128334], [4.145947, 4.140065, 8.065568], [4.145947, 4.140065, 16.130202], [0.001094, 5.52426, 2.016159], [5.525094, 5.52426, 10.080793], [5.525094, 5.52426, 18.145427], [2.760906, 2.76226, 2.016159], [2.760906, 2.76226, 10.080793], [2.760906, 2.76226, 18.145427], [1.378053, 1.383935, 4.033251], [1.378053, 1.383935, 12.097885], [1.378053, 1.383935, 20.162519], [4.140053, 1.378065, 4.031383], [4.140053, 1.378065, 12.096017], [4.140053, 1.378065, 20.160651], [1.383947, 4.145935, 4.033251], [1.383947, 4.145935, 12.097885], [1.383947, 4.145935, 20.162519], [4.145947, 4.140065, 4.031383], [4.145947, 4.140065, 12.096017], [4.145947, 4.140065, 20.160651], [5.522906, 5.52374, 6.048476], [5.522906, 5.52374, 14.11311], [2.763094, 2.76174, 6.048476], [2.763094, 2.76174, 14.11311], [2.763094, 2.76174, 22.177744], [0.0, 0.0, -0.0], [5.524, 5.524, 8.064634], [5.524, 5.524, 16.129268], [2.762, 2.762, 8.064634], [2.762, 2.762, 16.129268], [5.524, 5.524, 4.032317], [5.524, 5.524, 12.096951], [5.524, 5.524, 20.161585], [2.762, 2.762, 4.032317], [2.762, 2.762, 12.096951], [2.762, 2.762, 20.161585], [2.762119, 5.524026, 2.016159], [2.762119, 5.524026, 10.080793], [2.762119, 5.524026, 18.145427], [5.523881, 2.762026, 2.016159], [5.523881, 2.762026, 10.080793], [5.523881, 2.762026, 18.145427], [2.761881, 5.523974, 6.048476], [2.761881, 5.523974, 14.11311], [5.524119, 2.761974, 6.048476], [5.524119, 2.761974, 14.11311], [5.524119, 2.761974, 22.177744], [1.406112, 1.35892, 23.884533], [1.410426, 1.423142, 31.692914], [1.41474, 1.487364, 39.501295], [4.181785, 1.419386, 24.329511], [4.186099, 1.483608, 32.137892], [4.190413, 1.54783, 39.946273], [4.180706, 1.403331, 0.199672], [1.344373, 4.136724, 23.930167], [1.348687, 4.200947, 31.738548], [1.353001, 4.265168, 39.546929], [4.120046, 4.197192, 24.375146], [4.12436, 4.261413, 32.183527], [4.128674, 4.325636, 39.991908], [4.118967, 4.181136, 0.245307], [0.326944, 5.620856, 26.030441], [0.331258, 0.161078, 33.838822], [0.335572, 0.2253, 41.647203], [2.454178, 2.770175, 25.928066], [2.458492, 2.834397, 33.736447], [2.462806, 2.898619, 41.544828], [0.985155, 1.63353, 28.261819], [0.989469, 1.697753, 36.0702], [0.993783, 1.761975, 43.878581], [3.953968, 1.038136, 27.810565], [3.958282, 1.102358, 35.618946], [3.962596, 1.16658, 43.427327], [1.576504, 4.582198, 28.257494], [1.580818, 4.64642, 36.065875], [1.585132, 4.710642, 43.874256], [4.545317, 3.986802, 27.80624], [4.549631, 4.051024, 35.614621], [4.553945, 4.115246, 43.423002], [5.199214, 5.459256, 22.229237], [5.203528, 5.523478, 30.037618], [5.207842, 5.5877, 37.845999], [5.212156, 5.651922, 45.65438], [3.076294, 2.850158, 30.139993], [3.080608, 2.91438, 37.948374], [3.084922, 2.978601, 45.756755], [5.525079, 5.540056, 24.129839], [5.529393, 5.604278, 31.93822], [5.533707, 5.6685, 39.746601], [2.763079, 2.778056, 24.129839], [2.767393, 2.842278, 31.93822], [2.771707, 2.906499, 39.746601], [2.762, 2.762, -0.0], [5.527236, 5.572166, 28.03403], [5.53155, 5.636388, 35.842411], [5.535864, 5.70061, 43.650792], [2.765236, 2.810166, 28.03403], [2.76955, 2.874388, 35.842411], [2.773864, 2.93861, 43.650792], [2.761591, 5.518994, 25.997067], [2.765905, 5.583216, 33.805448], [2.770219, 5.647438, 41.613829], [5.525635, 2.718258, 26.002057], [5.529949, 2.78248, 33.810438], [5.534263, 2.846702, 41.618819], [2.764567, 5.561118, 22.262611], [2.768881, 5.62534, 30.070992], [2.773195, 5.689562, 37.879373], [2.777509, 0.229784, 45.687754], [5.528836, 2.902074, 30.066002], [5.53315, 2.966296, 37.874383], [5.537464, 3.030518, 45.682764]]}, "structure_after_relaxing_A": {"symbols": ["O", "O", "O", "O", "O", "O", "O", "O", "O", "O", "O", "O", "O", "O", "O", "O", "O", "O", "O", "O", "O", "O", "O", "O", "O", "O", "O", "O", "O", "O", "O", "O", "O", "Nb", "Nb", "Nb", "Nb", "Nb", "Nb", "Nb", "Nb", "Nb", "Nb", "Nb", "K", "K", "K", "K", "K", "K", "K", "K", "K", "K", "K", "O", "O", "O", "O", "O", "O", "O", "O", "O", "O", "O", "O", "O", "O", "O", "O", "O", "O", "O", "O", "O", "O", "O", "O", "O", "O", "O", "O", "O", "O", "O", "O", "O", "O", "O", "O", "O", "O", "O", "Al", "Al", "Al", "Al", "Al", "Al", "Al", "Al", "Al", "Al", "Lu", "Lu", "Lu", "La", "La", "La", "La", "La", "La", "La", "La", "La", "La", "La", "La", "La"], "cell": [[5.524, 0.0, 0.0], [0.0, 5.524, 0.0], [0.01402, 0.208722, 47.554982]], "positions": [[1.449375, 1.574563, 47.365137], [1.378053, 1.383935, 8.0637], [1.393857, 1.373925, 16.126769], [4.140053, 1.378065, 8.065568], [4.152288, 1.396718, 16.146434], [1.394197, 4.3078, 47.384063], [1.383947, 4.145935, 8.0637], [1.370763, 4.132891, 16.136285], [4.145947, 4.140065, 8.065568], [4.13075, 4.154736, 16.141099], [0.074493, 5.527137, 2.018871], [5.525094, 5.52426, 10.080793], [5.539607, 5.536277, 18.155601], [2.710608, 2.753072, 2.005516], [2.760906, 2.76226, 10.080793], [2.741437, 2.767772, 18.173436], [1.37718, 1.377339, 4.051956], [1.378053, 1.383935, 12.097885], [1.234652, 1.532179, 20.220651], [4.148915, 1.374292, 4.005803], [4.140053, 1.378065, 12.096017], [3.929866, 1.179067, 20.228331], [1.379492, 4.147573, 4.047128], [1.383947, 4.145935, 12.097885], [1.580631, 4.353305, 20.296744], [4.150575, 4.14676, 4.00165], [4.145947, 4.140065, 12.096017], [4.304745, 3.991272, 20.133041], [5.51319, 5.522304, 6.048143], [5.522906, 5.52374, 14.11311], [2.7721, 2.76234, 6.072377], [2.763094, 2.76174, 14.11311], [2.839716, 2.797838, 22.153619], [-0.029081, 0.00322, 0.127407], [5.524, 5.524, 8.064634], [5.525002, 5.526456, 16.144504], [2.762, 2.762, 8.064634], [2.760943, 2.764097, 16.116353], [5.528385, 5.524756, 4.112496], [5.524, 5.524, 12.096951], [5.525687, 5.54467, 20.214134], [2.758654, 2.762002, 3.926539], [2.762, 2.762, 12.096951], [2.780447, 2.782709, 20.181746], [2.764475, 5.526879, 2.012938], [2.762119, 5.524026, 10.080793], [2.762154, 5.527585, 18.131711], [5.523443, 2.766616, 2.01277], [5.523881, 2.762026, 10.080793], [5.528335, 2.764264, 18.124621], [2.763236, 5.523745, 6.050524], [2.761881, 5.523974, 14.11311], [5.523903, 2.761937, 6.050502], [5.524119, 2.761974, 14.11311], [5.532374, 2.78108, 22.276715], [1.481752, 1.304411, 23.983955], [1.410426, 1.423142, 31.692914], [1.421785, 1.479414, 39.512498], [4.15054, 1.388022, 24.21274], [4.186099, 1.483608, 32.137892], [4.201803, 1.559793, 39.938648], [4.181499, 1.437686, 0.024274], [1.400356, 4.188438, 24.041846], [1.348687, 4.200947, 31.738548], [1.344169, 4.259048, 39.560451], [4.096139, 4.236151, 24.23158], [4.12436, 4.261413, 32.183527], [4.118616, 4.33787, 39.987405], [4.094108, 4.168722, 0.052689], [0.230786, 5.645292, 26.027218], [0.331258, 0.161078, 33.838822], [0.311367, 0.221916, 41.644067], [2.547094, 2.766679, 25.906173], [2.458492, 2.834397, 33.736447], [2.479045, 2.890857, 41.539958], [0.968049, 1.645193, 28.210785], [0.989469, 1.697753, 36.0702], [0.976621, 1.7859, 43.835565], [3.912926, 1.004056, 27.871813], [3.958282, 1.102358, 35.618946], [3.950742, 1.148932, 43.452951], [1.582414, 4.594015, 28.215172], [1.580818, 4.64642, 36.065875], [1.624112, 4.742036, 43.818623], [4.569196, 3.957631, 27.784759], [4.549631, 4.051024, 35.614621], [4.578745, 4.097872, 43.445844], [5.419025, 5.527962, 22.151936], [5.218915, 5.514618, 30.033166], [5.207842, 5.5877, 37.845999], [5.307763, 5.655463, 45.587306], [3.068783, 2.863172, 30.133248], [3.080608, 2.91438, 37.948374], [3.003784, 2.968933, 45.751482], [5.562715, 5.542645, 24.143552], [5.529393, 5.604278, 31.93822], [5.528364, 5.672107, 39.739299], [2.743262, 2.775439, 24.076675], [2.767393, 2.842278, 31.93822], [2.777156, 2.908789, 39.743335], [2.78082, 2.767574, 0.078612], [5.512707, 5.573485, 28.018757], [5.53155, 5.636388, 35.842411], [5.551533, 5.701857, 43.601176], [2.769014, 2.809808, 28.016204], [2.76955, 2.874388, 35.842411], [2.776828, 2.939312, 43.647348], [2.751254, 5.52927, 26.004547], [2.765905, 5.583216, 33.805448], [2.766604, 5.659397, 41.604213], [5.534071, 2.739902, 25.913413], [5.529949, 2.78248, 33.810438], [5.544856, 2.861272, 41.603564], [2.791182, 5.534645, 22.440893], [2.76918, 5.621696, 30.058541], [2.773195, 5.689562, 37.879373], [2.785736, 0.221148, 45.672183], [5.529961, 2.900711, 30.040024], [5.53315, 2.966296, 37.874383], [5.525424, 3.011894, 45.668394]]}}, "run_times": ["r²SCAN relaxation of a strained layer in the DFT code, 4 runs (20 atoms): 18 to 61 s each on 16 vCPUs (AMD EPYC).", "r²SCAN bands and permittivity of a strained layer in the DFT code, 2 runs (20 atoms): 74 to 104 s each on 16 vCPUs (AMD EPYC, Intel Xeon).", "r²SCAN, HSE06, dielectric-dependent hybrid and spin–orbit levels of a strained layer in the DFT code, 2 runs (20 atoms): 104 to 175 s each on 16 vCPUs (AMD EPYC).", "r²SCAN relaxation of the superlattice (120 atoms): 257 s on 16 vCPUs (Intel Xeon).", "r²SCAN levels of a strained layer in the DFT code, without and with spin–orbit coupling (20 atoms): 7 s on 32 vCPUs (AMD EPYC).", "dielectric-dependent hybrid levels of a strained layer in the DFT code, without and with spin–orbit coupling (20 atoms): 110 s on 32 vCPUs (AMD EPYC)."]}